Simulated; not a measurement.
{"formula": "CuInSiS4", "space_group": "I-4", "property": "doping limits", "method": {"name": "r²SCAN supercells of the charged native defects, at one k-point, corrected for their size, and set against HSE06's band edges", "program": "VASP 6.6.1, with our DFT code for the band edges and the permittivity, and pydefect 0.10.1 for the correction", "known_error": "Where two crystals' limits differed by 0.75 eV or more, the one with the lower value had reached the higher measured carrier density in 26 of 26 p-type pairs, mostly against three oxides, and 36 of 47 n-type ones, and in wide gaps the limits can be too hopeful by 0.7 eV or more."}, "notes": ["The limits are from vacancies of Cu, In, Si and S; the vacancy of a whole SiS₄ ion; interstitial Cu, In, Si and S; the antisites S on Cu, S on Si, S on In, Cu on S, Si on Cu, Si on In, In on S, In on Cu, Cu on Si, Cu on In, Si on S and In on Si. Net charges are in brackets, with any spin. With its electrons paired, each is taken at its usual charges, or, if it has none, at growing charges of both signs, up to one that is too great for it, and beyond 4 only as far as its ions' full charges lead. Unpaired electrons are tried where one of those states has a level for them. A listed state needn't be the defect's stable one anywhere in the gap, and at a high charge may include carriers that the host traps beside it. No molecular ion was calculated as an interstitial. The supercell has 56 atoms, and its images lie 11.2 Å apart. There, at one mean-value k-point, away from Γ, VASP relaxed 71 defect structures with PBEsol, and then, with r²SCAN, each defect's best at each charge that it held. A relaxation stops, often at its first step in the second functional, once it is predicted to gain under 4 meV more in the first or 8 meV in the second, and that gain is counted. One that runs out of steps may have up to 50 meV left. The size correction (after Kumagai and Oba) uses a static permittivity of 8.7 to 9.6 by axis.", "A limit is the Fermi level at which the first of these native defects costs nothing, and says nothing of whether a dopant dissolves or is shallow.", "Aligned by the mean electrostatic potential, HSE06's valence-band top lies 0.70 eV below r²SCAN's, and its conduction-band bottom 0.15 eV above r²SCAN's, whose gap is 1.86 eV with the supercell's settings. HSE06 can make a gap this wide too narrow, and both limits too hopeful. In our tests the limits were up to 0.7 eV too hopeful in main-group oxides and nitrides, and the gaps fell shortest in salts, while those of titanates and a tantalate were about right. The chemical potentials are bounded by the crystal's competing phases, calculated in our DFT code with r²SCAN at 0 K. Any lower form of its own formula is ignored.", "The remaining notes are on the crystal's structure and ground state.", "r²SCAN puts Cu's and Ag's filled d levels too high, so such a compound's gap is typically 0.6 to 1.1 eV too narrow, and can close."], "values": {"host_band_gap_eV": 2.72, "p_type_limit_above_valence_band_eV": 0.39, "n_type_limit_below_conduction_band_eV": 0.71, "growth_for_these_limits": "the best for each doping"}, "structure": {"cell": {"a": 5.597, "c": 9.74}, "sites": [["Cu", "2a", 0, 0, 0], ["In", "2b", 0, 0, 0.5], ["Si", "2c", 0, 0.5, 0.25], ["S", "8g", 0.2167, 0.2547, 0.1375]], "relaxed_in": "r²SCAN", "starting_structure": "a calculated one, made by putting other elements into a structure from the Materials Project or the Crystallography Open Database and relaxing it with the learned potential PET-OMat"}, "ground_state": {"method": "r²SCAN", "program": "our DFT code", "energy_above_hull_meV_per_atom": 0, "magnetic_order": "none"}, "notes_on_the_results": {"notes": ["p-type limit: 0.39 eV, counted from the valence-band top into the gap. With the Fermi level there, interstitial Cu (+) costs nothing. This is in the growth that favours p-type doping most, with chemical potentials, counted from the elements at 0 K, of −0.68 eV for Cu, −1.93 eV for In, −2.28 eV for Si and 0.00 eV for S, in equilibrium with elemental S, solid SiS₂ from the Materials Project and solid CuIn₅S₈ from the Materials Project.", "In that growth, with the Fermi level at the valence-band top, the formation energies, in the order in which the donors would pin it, are −0.39 eV for interstitial Cu (+), −0.58 eV for In on Cu (2+), 0.05 eV for interstitial In (3+), 0.08 eV for Si on In (+), 0.68 eV for Si on Cu (3+), 1.02 eV for interstitial In (2+, spin 1/2), 2.07 eV for interstitial Si (4+), 1.16 eV for the S vacancy (2+), 1.21 eV for S on Si (2+), 2.87 eV for the SiS₄ vacancy (4+), 2.17 eV for In on S (3+), 2.40 eV for interstitial Si (3+, spin 1/2), 1.89 eV for Si on Cu (2+, spin 1/2), 3.56 eV for the SiS₄ vacancy (3+, spin 1/2), 1.28 eV for In on Cu (+, spin 1/2), 2.68 eV for In on S (2+, spin 1/2), 1.34 eV for S on Cu (+), 1.39 eV for S on In (+), 1.57 eV for S on Si (+, spin 1/2), 2.10 eV for interstitial In (+), 2.41 eV for Cu on S (+), 2.57 eV for the S vacancy (+, spin 1/2) and 3.30 eV for In on S (+). Interstitial Cu (+) has 4 S at 2.35 Å.", "n-type limit: 0.71 eV, counted from the conduction-band bottom into the gap. With the Fermi level there, the Cu vacancy (−) costs nothing. This is in the growth that favours n-type doping most, with chemical potentials, counted from the elements at 0 K, of −0.02 eV for Cu, −0.56 eV for In, −0.34 eV for Si and −0.99 eV for S, in equilibrium with solid CuInS₂ from the Materials Project, solid Cu₄Si from our own calculations and solid Cu₅Si₂S₇ (structure by analogy). The limit depends on how stable solid Cu₄Si and solid Cu₅Si₂S₇ really are, for which only a predicted structure was used.", "In that growth, with the Fermi level at the conduction-band bottom, the formation energies, in the order in which the acceptors would pin it, are −0.71 eV for the Cu vacancy (−), −1.09 eV for Cu on In (2−), −0.18 eV for In on Si (−), −0.12 eV for Cu on In (−, spin 1/2), −0.20 eV for the In vacancy (3−), 0.43 eV for Cu on Si (3−), 0.34 eV for Cu on Si (2−, spin 1/2), 2.27 eV for the Si vacancy (4−), 1.15 eV for the S vacancy (2−), 1.21 eV for Si on S (2−), 1.40 eV for the In vacancy (2−, spin 1/2), 2.21 eV for the Si vacancy (3−, spin 1/2), 1.70 eV for interstitial S (2−), 1.09 eV for the S vacancy (−, spin 1/2), 1.53 eV for Cu on S (−), 1.71 eV for Si on S (−, spin 1/2), 2.23 eV for In on S (−) and 2.51 eV for interstitial S (−, spin 1/2). Where a defect costs more at a greater charge, by these energies it never takes that charge with the Fermi level in the gap. For Cu on S (3−), In on S (3−) and In on Si (3−) there is only a rough estimate from PBEsol, by which each would pin the Fermi level later. Around the Cu vacancy (−), its 4 nearest S (at first 2.30 Å away) move about 0.05 Å inwards.", "Interstitial Cu (2+), S on Cu (3+), S on Cu (2+), S on In (3+), S on In (2+), Cu on S (3+), Cu on S (2+), In on S (5+) and In on S (4+) are left out, since each doesn't hold that charge here, and takes electrons from the valence band or from distant atoms. Whether a defect holds a charge was tested only in PBEsol or r²SCAN, so a state that is left out might be held with the Fermi level between r²SCAN's band edge and HSE06's. The p-type limit lies beyond r²SCAN's own band edge, so such a state could pin the Fermi level sooner. A hole or an electron in a wide orbital that is made of a band's own states is taken to move with that band's edge from r²SCAN to HSE06. The formation energies above include that change, which is 0.70 eV for the In vacancy (2−, spin 1/2)."]}, "run_times": {"this_property": ["Our DFT code, r²SCAN single point (7 atoms, 4×4×4 k-mesh): 5 s on 4 vCPUs (Intel Xeon 6975P-C).", "Our DFT code, HSE06 single point with band energies (7 atoms, 4×4×4 k-mesh, bands at 1 k-point): 21 s on 16 vCPUs (AMD EPYC).", "Our DFT code, r²SCAN single point with band energies (7 atoms, 128 k-points, bands at 4 k-points): 6 s on 4 vCPUs (Intel Xeon 6975P-C).", "Our DFT code, r²SCAN DFPT Γ-point phonons, permittivity and Born charges with their ground state (7 atoms, 5×5×5 k-mesh, further k-points of its own for the field's response): 25 s on 16 vCPUs (AMD EPYC).", "pydefect, finite-size charge corrections, 113 runs: 1 to 3 s each on 4 vCPUs, summing to 3.8 min.", "Its runs, timed or not, include those on the perfect crystal, and any on an element, but not those behind its hull of competing phases."]}}